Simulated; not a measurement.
{"formula": "Y4AuGaO", "space_group": "Cmcm", "property": "plasma frequency and Fermi velocity", "method": {"name": "r²SCAN", "program": "The DFT code and BoltzTraP2 26.3.1", "known_error": "In our tests on 28 metals, its plasma frequencies missed the measured ones by 13% in the median and were mostly too high, most of all in the magnets Fe and FeSn, at 1.7 and 2.6 times the measured."}, "notes": ["BoltzTraP2 interpolated the bands from 5753 irreducible k-points. The sums over the Fermi surface are at 300 K, without spin–orbit coupling. The plasma frequency is Drude's, unscreened. All electrons are taken to have one mean free path λ, which isn't calculated. Correlations that make electrons heavier are left out."], "caution": "Some of these results are doubtful; see the notes after them.", "values": {"plasma_frequency_eV": 0.91, "rms_fermi_velocity_1e5_m_per_s": 2.58, "resistivity_times_mean_free_path_1e-16_ohm_m2": 170, "lowest_plasma_frequency_eV": 0.81, "highest_plasma_frequency_eV": 1.05, "resistivity_times_mean_free_path_along_best_axis_1e-16_ohm_m2": 121, "resistivity_times_mean_free_path_along_worst_axis_1e-16_ohm_m2": 220}, "structure": {"cell": {"a": 6.604, "b": 14.656, "c": 6.595}, "sites": [["Y", "4c", 0, 0.0666, 0.25], ["Y", "4c", 0, 0.427, 0.25], ["Y", "8d", 0.25, 0.25, 0], ["Au", "4c", 0, 0.879, 0.25], ["Ga", "4c", 0, 0.6236, 0.25], ["O", "4c", 0, 0.2546, 0.25]], "relaxed_in": "r²SCAN", "starting_structure": "a calculated one from the Alexandria database"}, "ground_state": {"method": "r²SCAN", "program": "dft", "energy_above_hull_meV_per_atom": 62, "magnetic_order": "none"}, "notes_on_the_results": {"notes": ["The plasma frequency is 1.05 eV along b, 0.85 along c and 0.81 along a, with a root mean square of 0.91. On their own k-mesh, these sums have 0.11 states per eV and atom at the Fermi level.", "The resistivity times λ is 121 × 10⁻¹⁶ Ω m² along b, 205 along c and 220 along a, with a harmonic mean of 170.", "In this method it has few carriers, whose number rests on a slight overlap of the bands, so these figures are only rough.", "The remaining notes are on the crystal's structure and ground state.", "The ground state's bands, in r²SCAN, touch or overlap only slightly, and that functional can close a real gap."]}, "run_times": {"this_property": ["r²SCAN single point with band energies, 15 runs (14 atoms, 144 k-points): from 12 s (bands at 58 k-points) to 75 s (bands at 1,439 k-points) on 16 vCPUs, summing to 10 min.", "BoltzTraP2, band interpolation and Boltzmann transport, 5 runs (14 atoms): from 2 s (7 bands, 58 irreducible k-points) to 26 s (7 bands, 2,100 irreducible k-points) on 4 vCPUs (AMD EPYC), summing to 37 s.", "BoltzTraP2, band interpolation and Boltzmann transport (14 atoms, 7 bands, 5,753 irreducible k-points): 98 s on 32 vCPUs (AMD EPYC).", "Together these used 3.6 vCPU-hours."]}}